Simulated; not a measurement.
{"formula": "Tl2SrCr2O8", "space_group": "R-3m", "property": "elastic stiffness", "method": {"name": "r²SCAN, from the stresses under strains of about 1% with the atoms relaxed, at 0 K", "program": "dft", "known_error": "In our tests of r²SCAN on semiconductors and insulators without moments, the bulk modulus was typically 6% from the measured one (167 crystals), and the shear modulus 4%, mostly too high (57)."}, "notes": ["The constants are the independent ones, in Voigt's notation, with x along a and y in the plane of a and b.", "The first three moduli are a polycrystal's, as Hill's means of Reuss's and Voigt's bounds, and they give the sound speeds and the Debye temperature. The hydrostatic bulk modulus is a single crystal's, in the limit of zero pressure. The minimum conductivity is Cahill's estimate of what vibrations alone would carry in the same solid fully disordered, at high temperature, and isn't the crystal's.", "An elastically stable crystal can still have unstable vibrations.", "The values leave out spin–orbit coupling.", "The remaining notes are on the crystal's structure and ground state.", "In a chromate or an alkali metal's vanadate, the gap in r²SCAN can be too wide, as four were by 15 to 23% in our tests."], "caution": "Some of these results are doubtful; see the notes after them.", "values": {"bulk_modulus_GPa": 40.0, "shear_modulus_GPa": 7.7, "young_modulus_GPa": 21.8, "poisson_ratio": 0.41, "elastically_stable": true, "elastic_constants_GPa": {"C11": 51.2, "C12": 44.0, "C13": 27.2, "C33": 61.0, "C44": 13.0, "C14": 3.1}, "density_g_per_cm3": 5.89, "hydrostatic_bulk_modulus_GPa": 39.9, "bulk_modulus_bounds_GPa": [39.9, 40.0], "shear_modulus_bounds_GPa": [5.2, 10.3], "universal_anisotropy_index": 4.9, "bulk_over_shear_modulus": 5.17, "young_moduli_along_x_y_z_GPa": [10.6, 10.6, 45.5], "linear_compressibilities_along_x_y_z_per_TPa": [7.81, 7.81, 9.43], "longitudinal_sound_speed_km_per_s": 2.92, "transverse_sound_speed_km_per_s": 1.14, "mean_sound_speed_km_per_s": 1.3, "debye_temperature_K": 154, "minimum_lattice_thermal_conductivity_W_per_m_K": 0.46}, "structure": {"cell": {"a": 5.695, "c": 21.913}, "sites": [["Tl", "6c", 0, 0, 0.2009], ["Sr", "3a", 0, 0, 0], ["Cr", "6c", 0, 0, 0.3966], ["O", "6c", 0, 0, 0.3222], ["O", "18h", 0.1576, 0.8424, 0.5787]], "relaxed_in": "r²SCAN", "starting_structure": "a calculated one from the Materials Cloud three-dimensional crystals database, as copied in the data set Massive Atomic Diversity"}, "ground_state": {"method": "r²SCAN", "program": "dft", "energy_above_hull_meV_per_atom": 2, "magnetic_order": "none"}, "notes_on_the_results": {"notes": ["The crystal is so anisotropic that its polycrystal's shear modulus, and what follows from that, is only a rough guide."]}, "run_times": {"this_property": ["r²SCAN relaxation in a fixed cell for the elastic constants, 4 runs (13 atoms, 108 k-points): from 10 s to 15 s (both of those: 6 steps) on 16 vCPUs (AMD EPYC), summing to 48 s.", "r²SCAN relaxation in a fixed cell for the elastic constants (13 atoms, 108 k-points, 1 step): 9 s on 4 vCPUs (AMD EPYC).", "Together these used 13 vCPU-minutes."]}}